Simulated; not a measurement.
{"formula": "Li4CaCu3F12", "space_group": "Im-3", "property": "magnetic ground state among collinear orders", "method": {"name": "r²SCAN+U (U = 3 eV on Cu)", "program": "dft", "known_error": "It can choose the wrong order, or give one to a crystal that really has none, and on three antiferromagnets of divalent Cu in our tests, r²SCAN with a U made the strongest coupling 1.3 to 1.9 times the measured one. Its competing phases and elements may have used any of our builds. Put on one zero, their energies agreed within 0.13 meV per atom in nine of ten, but about one magnetic run in fifty ended in another state."}, "notes": ["The moments are spins alone, and a site's is that within a sphere whose radius is about 0.4 of its atom's shortest bond.", "In our tests on five chlorides and bromides, the gap in r²SCAN with a U was up to 1.5 eV too narrow. We have tested no fluoride, whose gap may be several eV too narrow."], "caution": "Some of these results are doubtful; see the notes after them.", "structure": {"cell": {"a": 7.324}, "sites": [["Li", "8c", 0.25, 0.25, 0.25], ["Ca", "2a", 0, 0, 0], ["Cu", "6b", 0, 0.5, 0.5], ["F", "24g", 0, 0.1731, 0.3061]], "relaxed_in": "r²SCAN+U (U = 3 eV on Cu)", "starting_structure": "a calculated one from the Alexandria database"}, "values": {"magnetic_order": "ferromagnetic", "kind_of_order_is_decided_in_this_method": false, "net_moment_μB_per_formula_unit": 3.0, "magnetisation_T": 0.18, "site_moments_μB": {"Cu": 0.79, "F": 0.05}, "list_of_orders": [{"order": "spins opposed in all of the Cu–Cu pairs at 3.66 Å", "energy_meV_per_magnetic_atom": 0.0}, {"order": "parallel spins", "energy_meV_per_magnetic_atom": 0}, {"order": "spins opposed in 2/3 of the Cu–Cu pairs at 3.66 Å", "energy_meV_per_magnetic_atom": 0.3}, {"order": "spins opposed in 1/3 of the Cu–Cu pairs at 3.66 Å", "energy_meV_per_magnetic_atom": 0.4}]}, "ground_state": {"method": "r²SCAN+U", "program": "dft", "energy_above_hull_meV_per_atom": 9}, "notes_on_the_results": {"notes": ["By their coarse meshes of k-points, the list's energies can be several meV off.", "The lowest orders that were compared lie within 1 meV per magnetic atom of each other, so in this method the crystal would order only below about 10 K, if at all, unless other pairs of spins couple more strongly.", "The magnetic order is undecided, since the lowest states are too close to rank with confidence. One of them has opposed spins and no net moment, and the values are for another.", "This is the lowest state found from five collinear starts. The list's distances and energies, per Cu, are from rougher runs with fewer k-points, on the structure relaxed from parallel spins. With the full k-points, and relaxed only where that promised a gain, the best other state lies within 0.1 meV per Cu of it. The list leaves out the state without moments, which lies at +1029.", "The electrons with a U may settle in several states, and this is the lowest that a search found in this cell."]}}